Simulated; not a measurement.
{"formula": "CeErS3", "space_group": "P2_1/m", "property": "surface energy and work function", "of": {"face": "(0 0 1)", "terminations": ["Ce, with S at 0.56 Å beneath it as cut", "S, with Er at 0.23 Å beneath it as cut"]}, "method": {"name": "r²SCAN on a slab", "program": "our DFT code", "known_error": "In our r²SCAN tests on four faces of Fe and Ni, work functions were 0.25 to 1.0 eV too low, and Fe's mean surface energy matched measurement; other magnets' are untested."}, "notes": ["The slab was started in the crystal's magnetic order, and no other was tried at the face.", "Its f electrons can settle in other orbitals than the crystal's, which isn't checked directly. In our tests that moved a metal's surface energy by about 0.1 J/m², and made an oxide's far too high.", "The surface stress is rough: in our test on one face of a metal, it went from 0.8 to 1.9 N/m with the mesh and the thickness.", "The moments are sizes, for each element's outermost atoms, however deep those lie. Each is within a sphere whose radius is about 0.4 of its atom's shortest bond, so a change in that bond at the face changes the value by that alone.", "The cut breaks 9.2 Ce–S (2.92 to 3.36 Å) and 6.9 Er–S (2.70 to 2.93 Å) bonds per nm², for the two new faces together.", "The slab's two sides differ, so its energy and stress are their means, and any pair of numbers is in the order of the terminations.", "The slab is bare and stoichiometric. A learned potential (PET-OMat) chose its cut and starting positions, from which r²SCAN relaxed it, with its middle held. A reconstruction may have been missed, and no other thickness was tried.", "The remaining notes are on the crystal's structure and ground state.", "Er is calculated as trivalent, with its 4f electrons held in the core, so their moment and levels are left out. Its PAW file is pslibrary's, regenerated with an added f projector that was set by agreement with VASP.", "r²SCAN leaves the 4f electron of trivalent Ce at the Fermi level, which can make an insulator a metal. A partly filled 4f shell has several states in r²SCAN, and a calculation can end in one that is up to 0.1 eV per atom above the lowest.", "Beside the open 4f shell of trivalent Ce, Eu or Yb, the gap in r²SCAN usually opens at the 4f levels, and was 4 to 8 times too narrow in our tests on five oxides.", "r²SCAN can choose the wrong magnetic order, or give one to a crystal that really has none."], "caution": "The crystal's structure or ground state is in some doubt; see the notes after the results.", "structure": {"cell": {"a": 11.022, "b": 3.965, "c": 21.53, "beta": 101.28}, "sites": [["Ce", "2e", 0.0901, 0.25, 0.3636], ["Ce", "2e", 0.2001, 0.25, 0.0374], ["Ce", "2e", 0.3084, 0.25, 0.2334], ["Ce", "2e", 0.6972, 0.25, 0.2666], ["Er", "2e", 0.0303, 0.25, 0.8509], ["Er", "2e", 0.1798, 0.25, 0.546], ["Er", "2e", 0.4464, 0.25, 0.9167], ["Er", "2e", 0.5225, 0.25, 0.5875], ["S", "2e", 0.037, 0.25, 0.2295], ["S", "2e", 0.1253, 0.25, 0.6631], ["S", "2e", 0.2545, 0.25, 0.8237], ["S", "2e", 0.3641, 0.25, 0.4646], ["S", "2e", 0.4538, 0.25, 0.1346], ["S", "2e", 0.494, 0.25, 0.7201], ["S", "2e", 0.6436, 0.25, 0.0137], ["S", "2e", 0.6578, 0.25, 0.4016], ["S", "2e", 0.7482, 0.25, 0.6732], ["S", "2e", 0.795, 0.25, 0.8647], ["S", "2e", 0.9142, 0.25, 0.5367], ["S", "2e", 0.9421, 0.25, 0.0564]], "relaxed_in": "r²SCAN", "starting_structure": "a calculated one from the Materials Project", "slab": {"atoms": 80, "thickness_A": 21.1, "surface_cell": {"a": 7.93, "b": 11.02, "gamma": 89.9}}}, "values": {"mean_surface_energy_J_per_m2": 0.67, "work_function_eV": [3.61, 4.18], "mean_tensile_surface_stress_averaged_over_directions_N_per_m": 0.7, "outer_atoms_move_out_from_slab_middle_A": [{"Ce": -0.25}, {"S": 0.05}], "moment_within_spheres_of_topmost_atoms_μB": [{"Ce": 0.98}, {"Ce": 0.96}], "their_moment_within_spheres_in_the_crystal_μB": [{"Ce": 0.97}, {"Ce": 0.97}]}, "ground_state": {"method": "r²SCAN", "program": "our DFT code", "energy_above_hull_meV_per_atom": 2, "magnetic_order_without_the_4f_moments_of_Er": "ferromagnetic", "kind_of_order_is_decided_in_this_method": false}, "notes_on_the_results": {"notes": ["The slab has a gap of 0.16 eV, at whose middle the Fermi level is taken.", "Another cut of this face gives 0.85 J/m², as the mean of its two sides.", "The remaining notes are on the crystal's structure and ground state.", "The magnetic order is undecided, since the lowest states are too close to rank with confidence.", "A distortion to a lower symmetry shifts atoms by up to 0.03 Å, which is averaged out in the structure that is given."]}, "run_times": {"this_property": ["The learned potential PET-OMat, first guess at the structure, which DFT may not use (80 atoms): 12 s on 4 vCPUs (Intel Xeon).", "The learned potential PET-OMat, screening and relaxations of candidate slabs, 4 runs: from 88 s (at most 96 atoms, 1 face) to 8.2 min (at most 170 atoms, 7 faces) on 16 vCPUs (AMD EPYC), summing to 15 min.", "Our DFT code, r²SCAN relaxation in a fixed cell, 2 runs (80 atoms, 20 k-points, spin-polarised, cell with vacuum): 13 min (5 steps) and 15 min (4 steps) on 32 vCPUs (Intel Xeon).", "Our DFT code, r²SCAN relaxation in a fixed cell, 2 runs (80 atoms, 10 k-points, spin-polarised, cell with vacuum, 5 steps): 4.2 to 16 min each on 16 vCPUs.", "Our DFT code, r²SCAN single point, 3 runs (80 atoms, spin-polarised): from 11 min (147 k-points) to 14 min (140 k-points) on 32 vCPUs (Intel Xeon), summing to 37 min.", "Our DFT code, r²SCAN single point, 4 runs (80 atoms, spin-polarised): from 3.5 min (21 k-points, cell with vacuum) to 20 min (35 k-points, cell with vacuum) on 16 vCPUs, summing to 54 min.", "Our DFT code, r²SCAN single point with band energies (80 atoms, 35 k-points, bands at 17 k-points, spin-polarised, cell with vacuum): 15 min on 32 vCPUs (Intel Xeon).", "Together these used 67 vCPU-hours.", "These runs were for 4 cuts of its faces together."]}}